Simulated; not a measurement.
{"formula": "Cs2AgBiBr6", "space_group": "Fm-3m", "property": "the elastic constants, and the bulk, shear and Young's moduli", "method": {"name": "small strains, starting from the crystal as relaxed in PBE", "program": "our DFT code", "run_in": "PBE", "as_run": ["Our DFT code strained the relaxed crystal, in PBE."], "in_general": "The cell is strained slightly along each independent direction, its atoms are relaxed, and the elastic constants are read from the stresses, in the ground state's own method and magnetic order. The moduli are Hill's means for a dense polycrystal at 0 K. They say how a perfect crystal gives at first, and nothing of when it yields or breaks. Our DFT code, VASP or ABINIT gives the forces and stresses, and our own scripts fit the constants to them. Outside our DFT code they also relax the atoms, and they correct VASP's stress for its cutoff."}, "notes": ["Our DFT code strained the relaxed crystal, in PBE."], "structure": {"cell": {"a": 11.478}, "sites": [["Cs", "8c", 0.25, 0.25, 0.25], ["Ag", "4a", 0, 0, 0], ["Bi", "4b", 0.5, 0.5, 0.5], ["Br", "24e", 0.2487, 0, 0]], "relaxed_in": "PBE", "starting_structure": "a calculated one from the Materials Project"}, "values": {"bulk_modulus_in_GPa": 20, "shear_modulus_in_GPa": 7, "Young's_modulus_in_GPa": 19}, "notes_on_the_results": {"notes": ["Elastic constants in GPa (atoms relaxed under strains of about 1%): C₁₁ = 31.5, C₁₂ = 15.0, C₄₄ = 6.6.", "A polycrystal, by Hill's mean: bulk modulus 20.5 GPa, shear modulus 7.2 GPa, Young's modulus 19.3 GPa, Poisson's ratio 0.34."]}, "run_times": {"this_calculation": ["Our DFT code, PBE relaxation in a fixed cell for the elastic constants, 3 runs (10 atoms, 4×4×4 k-mesh): from 4 s (2 steps) to 25 s (3 steps) on 4 vCPUs, summing to 46 s."]}}